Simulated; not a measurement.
{"formula": "CaEu(CN2)Cl2", "space_group": "Cm", "property": "Mössbauer parameters", "of": {"nucleus": "151Eu"}, "method": {"name": "r²SCAN", "program": "dft", "known_error": "In our tests its isomer shifts missed 26 measured ones by 1.3 mm/s on average, of a range of 14."}, "notes": ["The parameters are for atoms at rest. Velocities are for the γ ray of 21.54 keV. The coupling is eQVzz, for the ground level's tabulated quadrupole moment Q of +903 mb (Stone, IAEA, INDC(NDS)-0833, 2021).", "The isomer shift is against EuF₃, from the density at the nucleus by a straight line that is fitted to the measured shifts of 26 sites. It spreads the shifts of Eu(II) about half as widely again as they are measured. For Eu(III) it has held only in oxides and a fluoride. Beside Cl and Br, r²SCAN left that ion partly divalent, and its shift 4 mm/s too low. We haven't compared this nucleus's calculated couplings with measured ones.", "Spin–orbit coupling is left out, which can move the gradients at and beside Eu. In our tests it moved some heavy elements' by next to nothing, and Bi's in Bi₂Se₃ by over half.", "The gradients are those of the magnetic state, whose order, uneven filling of the orbitals or slight distortion can give a site a gradient or an asymmetry that the structure's symmetry forbids.", "The remaining notes are on the crystal's structure and ground state.", "r²SCAN can make the volume of a compound of divalent Eu 5% too small.", "r²SCAN puts europium's filled 4f states too high, so the real gap may be much wider than r²SCAN's.", "r²SCAN can choose the wrong magnetic order, or give one to a crystal that really has none."], "caution": "The crystal's structure or ground state is in some doubt; see the notes after the results.", "structure": {"cell": {"a": 9.488, "b": 4.083, "c": 7.085, "beta": 98.25}, "sites": [["Ca", "2a", 0, 0, 0], ["Eu", "2a", 0.3684, 0, 0.5429], ["C", "2a", 0.6865, 0, 0.7836], ["N", "2a", 0.5693, 0, 0.8384], ["N", "2a", 0.8038, 0, 0.7294], ["Cl", "2a", 0.059, 0, 0.4143], ["Cl", "2a", 0.3149, 0, 0.1194]], "relaxed_in": "r²SCAN", "starting_structure": "a calculated one from the Open Quantum Materials Database"}, "values": {"sites": {"Eu": {"isomer_shift_mm_per_s": -13.2, "quadrupole_coupling_mm_per_s": 5.4, "Vzz_1e21_V_per_m2": 4.29, "asymmetry": 0.04, "Vzz_axis": "at 67° to its shortest bond (to N)"}}}, "ground_state": {"method": "r²SCAN", "program": "dft", "energy_above_hull_meV_per_atom": 6, "magnetic_order": "ferromagnetic", "kind_of_order_is_decided_in_this_method": false}, "notes_on_the_results": {"notes": ["No hyperfine field is given, since in our tests at Eu and Gd its contact part was 3 to 8 times the whole measured field.", "The remaining notes are on the crystal's structure and ground state.", "The magnetic order is undecided, since the lowest states are too close to rank with confidence.", "The gap depends on the order: in r²SCAN and on the same k-points, another state, with opposed spins and no net moment, has a gap that is 0.09 eV wider."]}, "run_times": {"this_property": ["r²SCAN single point with electric field gradients (7 atoms, 320 k-points, spin-polarised): 25 s on 16 vCPUs (Intel Xeon)."]}}